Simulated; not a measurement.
{"property": "core-level binding energies and their shifts (XPS)", "surface": "bare Co(0001)", "species": "WCl6 (tungsten hexachloride), after a reaction on the surface. It is split into Cl4W (bonded to the surface's Co) and 2 × Cl (bonded to the surface's Co). Within the adsorbate 2 W–Cl bonds opened.", "structure_from": "r²SCAN+rVV10 in our DFT code relaxed it, after a search with a learned potential. That search was for the whole adsorbate and met this product on the way, so other products may lie lower, and the barrier to it wasn't calculated. In that functional it lies at -5.79 eV from the clean slab and the free adsorbate.", "series": ["Core levels of the products of the adsorption of compounds of W on bare Co(0001), changing the ligands", "Core levels of the products of the adsorption of WCl6 on the close-packed faces of bare metals, changing the metal", "Core levels of the products of the adsorption of WCl6 on the metals, nitrides and oxides that meet in selective deposition, changing the surface"], "slab": "The slab was cut from the bulk crystal, with 4 atomic layers. The lowest 2 are held at the bulk's places. Here its cell has 64 Co, W and 6 Cl in all, on 0.84 nm², which makes 1.19 of the added species per nm².", "definition": "A binding energy is the energy that takes one electron out of that atom's core shell, with the other electrons relaxed and the nuclei held, as in the main line of an X-ray photoelectron spectrum (XPS). It counts from the Fermi level. For a shift from a gas, the clean face's work function is added. A shift is this line less the other, so that a positive one is a higher binding energy. Its initial-state part is the change in the depth of the shell's Kohn–Sham level without a hole, and its final-state part is the rest, which is negative where the hole is better screened. Satellites, multiplets and vibrations are left out.", "method": "Plane-wave PAW DFT in VASP 6.6.1, in r²SCAN, RPBE and PBEsol, all on that one structure, with a cutoff of 450 eV, real-space projectors, Gaussian smearing of 0.15 eV, a shifted 3×3 mesh, and the Coulomb kernel cut off across the vacuum. The PAW files are Co, W_sv_GW and Cl_GW. Each energy is the difference of two self-consistent total energies, with and without the hole (ΔSCF). The hole is spherical and has no spin, and the rest of the core is frozen. The runs are spin-polarised, with a free moment. The electron goes to the Fermi level. Our own classical correction, for a charge and its mirror image with the calculated dipole, takes out the repulsion of the hole's periodic images. Charges are Bader's, from critic2, and count the hole's own. They're only a rough guide to a shift, since a hole makes its atom's basin swell, and the border between two atoms of one element moves easily. So a species' gain of Bader electrons overstates what the hole draws from the slab, most of all where its atom is bonded to the surface. A bond here is a distance within about 0.4 Å of the sum of two covalent radii.", "scale": "The calculation gives only differences, so each functional is made to match one measured line of each element, which no shift depends on: W 4f7/2 at 31.4 eV from the Fermi level in tungsten (as given by the X-Ray Data Booklet); Cl 2p3/2 at 207.39 eV in HCl gas (as given by Beach, 1985); Co 2p3/2 at 778.06 eV from the Fermi level in CoTe₂ (as given by Shelke et al., 2025).", "known_errors": "Our lab check was on faces of metals, clean and with atoms or small molecules. r²SCAN missed 19 measured shifts of the substrate's own top atoms by 0.07 eV on average, or 20% of their mean size (RPBE by 0.06 eV and PBEsol by 0.06 eV), and by 0.1 at most, and had the right sign in 15 of the 15 of 0.2 eV or more. It missed 34 binding energies by 0.20 eV on average, or 0.05% (RPBE by 0.26 eV and PBEsol by 0.27 eV), and by 0.7 at most. In a change of those from one species or surface to another it missed by 0.29 eV, or 23% of the changes' mean size. That met our own marks. It had no case like this one, with such a species on this sort of substrate, so these values' errors may be larger. A transition metal's own line in a compound is less sure: r²SCAN missed 6 measured shifts of Ti, Cr, Fe and Co between gases by 0.45 eV on average, or 18% (HSE06 by 0.30 eV). The scale of W and Co is set in a metallic crystal, and carries over to other materials less well. On such scales r²SCAN's binding energies of gases were off from measurements by -0.1 to +0.1 eV for Sn, -1.2 to -0.3 eV for Ti, -1.1 to -0.3 eV for Cr, +0.3 to +0.4 eV for Fe and +0.2 to +0.9 eV for Co (at most 0.3%), and no other element was tested. A distance between such a line and another element's has that error too, and shifts between like compounds should be surer. On the molecules by which we chose the PAW files, r²SCAN's shifts differed on average from those of all-electron PySCF, whose whole core relaxes, by 0.07 eV for W (1%; 4 molecules; 0.03 eV in the final-state part alone), 0.09 eV for Cl (3%; 7 molecules; 0.03 eV in the final-state part alone) and 0.04 eV for Co (5%; 2 molecules; 0.17 eV in the final-state part alone). In tests on Al, Cu or Ru, a line moved by 0.02 eV on average and 0.07 at most with the holes twice as far apart, at the same coverage (6 holes, in PBEsol); by 0.01 eV on average and 0.02 at most with a finer k-mesh (6 holes, in PBEsol); by 0.04 eV on average and 0.14 at most with a cutoff of 600 eV and exact projectors (6 holes, in r²SCAN). At the top of a tall species the holes' distance moved one by 0.11 eV. No thicker slab of a metal was tested. No shift of a surface species from a free molecule was checked against measurements, and such a one also has the error of the face's vacuum level. The lines are for this coverage, and include the field of the species in the other cells. In three PBEsol tests outside metals, a quarter of the coverage moved a line by 0.14 to 0.37 eV, or 14 to 27% of the species' change to the vacuum level. A line also depends on its structure: bonds 0.02 Å shorter moved one molecule's Hf 4f by 0.22 eV.", "substrate": {"about": "Its own lines are of a hole in a supercell of 36 atoms of the bulk crystal, at the slab's calculated lattice. The scales' crystals have lattices of their own, so even a pure metal's line can differ a little from the one that sets its scale.", "binding_energy_eV": {"Co 2p3/2": {"r²SCAN": 778.42, "RPBE": 778.29, "PBEsol": 778.35}}, "clean_face's_work_function_eV": {"r²SCAN": 5.01, "RPBE": 4.78, "PBEsol": 5.1}, "work_function_with_the_species_in_r²SCAN_eV": 4.93}, "lines": [{"line": "W 4f7/2", "atom": "W1", "which_is": "W in Cl4W, bonded to 4 Cl, and to 5 Co of the surface", "atoms_like_it_with_itself": 1, "bond_lengths_ang": {"Cl": [2.34, 2.34, 2.4, 2.43], "surface Co": [2.19, 2.92, 2.92, 3.04, 3.05]}, "height_over_the_clean_face's_outermost_heavy_atom_ang": 1.9, "doubt": "The atom has a moment, so its measured line is split by the hole's spin, and this is only about the mean of those parts. ", "binding_energy_eV": {"r²SCAN": 31.83, "RPBE": 32.05, "PBEsol": 32.09}, "shifts": [{"from": "free WCl6's W bonded to 6 Cl", "eV": {"r²SCAN": -6.33, "RPBE": -5.82, "PBEsol": -5.43}, "initial-state_part_in_r²SCAN_eV": -3.01, "final-state_part_in_r²SCAN_eV": -3.32}], "in_r²SCAN": {"bader_charge_without_and_with_the_hole_e": [1.47, 1.01], "species'_gain_of_bader_electrons_with_the_hole": 1.29, "moment_without_and_with_the_hole_muB": [-0.97, 1.1], "correction_for_the_hole's_images_already_included_eV": 0.0}}, {"line": "Cl 2p3/2", "atom": "Cl2", "which_is": "Cl, bonded to 3 Co of the surface", "atoms_like_it_with_itself": 2, "bond_lengths_ang": {"surface Co": [2.3, 2.31, 2.39]}, "height_over_the_clean_face's_outermost_heavy_atom_ang": 1.9, "binding_energy_eV": {"r²SCAN": 198.56, "RPBE": 198.62, "PBEsol": 198.67}, "shifts": [{"from": "free WCl6's Cl bonded to W", "eV": {"r²SCAN": -2.11, "RPBE": -2.18, "PBEsol": -1.91}, "initial-state_part_in_r²SCAN_eV": 0.12, "final-state_part_in_r²SCAN_eV": -2.23}], "in_r²SCAN": {"bader_charge_without_and_with_the_hole_e": [-0.53, -0.04], "species'_gain_of_bader_electrons_with_the_hole": 0.64, "correction_for_the_hole's_images_already_included_eV": -0.01}}, {"line": "Cl 2p3/2", "atom": "Cl3", "which_is": "Cl in Cl4W, bonded to W, and to 2 Co of the surface", "atoms_like_it_with_itself": 1, "bond_lengths_ang": {"W": [2.4], "surface Co": [2.53, 2.61]}, "height_over_the_clean_face's_outermost_heavy_atom_ang": 2.3, "binding_energy_eV": {"r²SCAN": 198.65, "RPBE": 198.85, "PBEsol": 198.92}, "shifts": [{"from": "free WCl6's Cl bonded to W", "eV": {"r²SCAN": -2.02, "RPBE": -1.95, "PBEsol": -1.67}, "initial-state_part_in_r²SCAN_eV": 0.27, "final-state_part_in_r²SCAN_eV": -2.29}], "in_r²SCAN": {"bader_charge_without_and_with_the_hole_e": [-0.56, -0.04], "species'_gain_of_bader_electrons_with_the_hole": 0.77, "correction_for_the_hole's_images_already_included_eV": -0.01}}, {"line": "Cl 2p3/2", "atom": "Cl4", "which_is": "Cl in Cl4W, bonded to W, and to 2 Co of the surface", "atoms_like_it_with_itself": 1, "bond_lengths_ang": {"W": [2.43], "surface Co": [2.49, 2.55]}, "height_over_the_clean_face's_outermost_heavy_atom_ang": 2.2, "binding_energy_eV": {"r²SCAN": 199.07, "RPBE": 199.1, "PBEsol": 199.14}, "shifts": [{"from": "free WCl6's Cl bonded to W", "eV": {"r²SCAN": -1.6, "RPBE": -1.71, "PBEsol": -1.45}, "initial-state_part_in_r²SCAN_eV": 0.65, "final-state_part_in_r²SCAN_eV": -2.25}], "in_r²SCAN": {"bader_charge_without_and_with_the_hole_e": [-0.56, -0.05], "species'_gain_of_bader_electrons_with_the_hole": 0.73, "correction_for_the_hole's_images_already_included_eV": -0.01}}, {"line": "Cl 2p3/2", "atom": "Cl5", "which_is": "Cl in Cl4W, bonded to W, and to Co of the surface", "atoms_like_it_with_itself": 2, "bond_lengths_ang": {"W": [2.34], "surface Co": [2.57]}, "height_over_the_clean_face's_outermost_heavy_atom_ang": 2.6, "binding_energy_eV": {"r²SCAN": 198.39, "RPBE": 198.58, "PBEsol": 198.64}, "shifts": [{"from": "free WCl6's Cl bonded to W", "eV": {"r²SCAN": -2.29, "RPBE": -2.22, "PBEsol": -1.94}, "initial-state_part_in_r²SCAN_eV": -0.13, "final-state_part_in_r²SCAN_eV": -2.16}], "in_r²SCAN": {"bader_charge_without_and_with_the_hole_e": [-0.54, -0.01], "species'_gain_of_bader_electrons_with_the_hole": 0.82, "correction_for_the_hole's_images_already_included_eV": -0.01}}, {"line": "Co 2p3/2", "atom": "Co6", "which_is": "surface Co bonded to 9 Co, and to Cl and W of the species", "atoms_like_it_with_itself": 4, "bond_lengths_ang": {"Co": "2.42 to 2.52", "species Cl": [2.49], "species W": [2.92]}, "height_over_the_clean_face's_outermost_heavy_atom_ang": 0.1, "doubt": "The atom has a moment, so its measured line is split by the hole's spin, and this is only about the mean of those parts.", "binding_energy_eV": {"r²SCAN": 778.23, "RPBE": 778.08, "PBEsol": 778.14}, "shifts": [{"from": "the substrate's own line", "eV": {"r²SCAN": -0.19, "RPBE": -0.21, "PBEsol": -0.21}, "initial-state_part_in_r²SCAN_eV": -0.14, "final-state_part_in_r²SCAN_eV": -0.05}], "in_r²SCAN": {"bader_charge_without_and_with_the_hole_e": [0.12, 0.0], "moment_without_and_with_the_hole_muB": [1.84, 0.49], "correction_for_the_hole's_images_already_included_eV": 0.0}}, {"line": "Co 2p3/2", "atom": "Co7", "which_is": "surface Co bonded to 9 Co, and to Cl of the species", "atoms_like_it_with_itself": 8, "bond_lengths_ang": {"Co": "2.40 to 2.53", "species Cl": [2.61]}, "height_over_the_clean_face's_outermost_heavy_atom_ang": 0.0, "doubt": "The atom has a moment, so its measured line is split by the hole's spin, and this is only about the mean of those parts.", "binding_energy_eV": {"r²SCAN": 778.23, "RPBE": 778.04, "PBEsol": 778.1}, "shifts": [{"from": "the substrate's own line", "eV": {"r²SCAN": -0.19, "RPBE": -0.25, "PBEsol": -0.25}, "initial-state_part_in_r²SCAN_eV": -0.13, "final-state_part_in_r²SCAN_eV": -0.06}], "in_r²SCAN": {"bader_charge_without_and_with_the_hole_e": [0.14, 0.01], "moment_without_and_with_the_hole_muB": [1.92, 0.55], "range_of_the_like_atoms'_initial-state_shifts_from_this_one_eV": [-0.03, 0.04], "correction_for_the_hole's_images_already_included_eV": 0.0}}, {"line": "Co 2p3/2", "atom": "Co8", "which_is": "surface Co bonded to 9 Co, and to W of the species", "atoms_like_it_with_itself": 1, "bond_lengths_ang": {"Co": "2.27 to 2.52", "species W": [2.19]}, "height_over_the_clean_face's_outermost_heavy_atom_ang": -0.2, "doubt": "The atom has a moment, so its measured line is split by the hole's spin, and this is only about the mean of those parts.", "binding_energy_eV": {"r²SCAN": 778.67, "RPBE": 778.63, "PBEsol": 778.68}, "shifts": [{"from": "the substrate's own line", "eV": {"r²SCAN": 0.26, "RPBE": 0.34, "PBEsol": 0.33}, "initial-state_part_in_r²SCAN_eV": 0.21, "final-state_part_in_r²SCAN_eV": 0.05}], "in_r²SCAN": {"bader_charge_without_and_with_the_hole_e": [-0.32, -0.35], "moment_without_and_with_the_hole_muB": [1.22, 0.12], "correction_for_the_hole's_images_already_included_eV": 0.0}}], "agreement_of_the_functionals": {"shifts_whose_sign_they_agree_on": 8, "shifts_whose_sign_they_disagree_on": 0, "their_mean_span": "0.29 eV, or 15% of the shifts' mean size"}, "clean_face's_top_atoms'_binding_energies_in_r²SCAN_eV": ["Co bonded to 9 Co, 0.0 Å deep: 778.28", "Co bonded to 12 Co, 1.9 Å deep: 778.47"], "structure": {"about": "In Å, with z along the outward normal. The atoms with lines are numbered, and the rest of the species and the slab's nearest atoms follow.", "cell_ang": [[9.853, 0.0, 0.0], [-4.927, 8.533, 0.0], [0.0, 0.0, 19.0]], "atoms": ["W1 0.00 0.00 0.00", "Cl2 0.87 -5.17 -0.04", "Cl3 -2.03 -1.22 0.40", "Cl4 2.07 1.24 0.29", "Cl5 1.13 -1.92 0.70", "Co6 1.04 2.02 -1.84", "Co7 -2.68 -0.12 -1.88", "Co8 -0.23 -0.13 -2.17", "Cl -1.12 1.94 0.70", "Cl -5.25 -1.57 -0.07", "Co 1.04 0.61 -3.91", "Co -0.24 -1.60 -3.91", "Co -1.52 0.61 -3.91", "Co -0.26 -4.39 -1.89", "Co 0.99 -6.54 -1.90", "Co -6.44 -2.30 -1.92", "Co -5.14 -0.12 -1.90", "Co -3.94 -2.31 -1.89", "Co 2.22 -4.41 -1.86", "Co -2.70 -1.55 -3.82", "Co 3.46 2.00 -1.98", "Co -3.94 0.58 -3.84", "Co -1.48 -2.24 -1.85", "Co 2.23 -0.09 -1.88", "Co -1.41 1.99 -1.83", "Co 1.01 -2.20 -1.84", "Co 2.22 2.73 -3.87", "Co -0.25 4.11 -1.98", "Co 2.23 4.16 -1.99", "Co -0.24 2.70 -3.85", "Co -7.64 -1.54 -3.84", "Co 2.24 -5.81 -3.81", "Co -5.17 -1.56 -3.85", "Co 3.48 0.57 -3.86"]}, "run_times": ["the ground state of a slab in VASP, in PBEsol and then RPBE and then r²SCAN (71 atoms): 5,363 s on 16 vCPUs (Intel Xeon).", "a core hole of a slab in VASP, in PBEsol and then RPBE and then r²SCAN, 8 runs (71 atoms): 5,699 to 8,139 s each on 16 vCPUs (AMD EPYC, Intel Xeon)."]}